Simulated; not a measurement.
{"formula": "Sr4Sn3O10", "space_group": "I4/mmm", "property": "relaxed structure and formation energy", "method": {"name": "r²SCAN", "program": "dft", "known_error": "On oxides and halides in our tests, it missed measured formation enthalpies by 0.07 eV per atom and volumes by 1% on average. Its competing phases and elements may have used one too. Put on one zero, their energies agreed within 0.13 meV per atom in nine of ten, but about one magnetic run in fifty ended in another state."}, "notes": ["A learned potential took the relaxation's first steps, and DFT finished it. No distortion of lower symmetry was looked for, except any that an order of spins or orbitals brings, so the crystal may be unstable against one.", "The values with spin–orbit coupling rest on a further run, with no atom moved. All the others leave it out.", "The hull is built from a list of measured and predicted phases of these elements, in the same method. Most of those were relaxed by a learned potential and then loosely by DFT, which in a few left the potential's cell as it was.", "A label such as Sr1 counts that element's sites, in the structure's order.", "The formation energy is relative to fcc Sr (ferromagnetic in r²SCAN, unlike the real metal; the moments lower that metal by about 8 meV per Sr atom), grey Sn and O₂ molecules.", "Our list of phases has no other structure of this formula, so none was compared.", "The gap in r²SCAN is typically 20 to 30% too narrow, by our tests."], "values": {"formation_energy_eV_per_atom": -2.528, "energy_above_hull_meV_per_atom": 20, "cohesive_energy_eV_per_atom": 5.2, "band_gap_eV": 2.67, "gap_is_direct": false, "least_direct_gap_eV": 3.17, "density_g_per_cm3": 6.06, "volume_Å3_per_atom": 13.97, "magnetic_order": "none", "formation_energy_with_spin_orbit_eV_per_atom": -2.524, "band_gap_with_spin_orbit_eV": 2.67, "least_direct_gap_with_spin_orbit_eV": 3.16, "dimensions_of_bonding": 3, "is_polar": false, "nearest_neighbours_Å": {"Sn–O": 2.03, "Sr–O": 2.41}, "neighbours": {"Sr1": "9 O (1 at 2.41, 4 at 2.74 and 4 at 2.88 Å)", "Sr2": "12 O (4 at 2.85 and 8 at 2.87 Å) [SrO₁₂ cuboctahedron]", "Sn1 and Sn2": "6 O at 2.03 to 2.05 Å [SnO₆ octahedron]", "O1, O2 and O4": "2 Sn at 2.03 to 2.05 Å (177 to 180° apart) and 4 Sr at 2.74 to 2.87 Å", "O3": "1 Sn at 2.04 Å and 5 Sr (1 at 2.41 and 4 at 2.88 Å)"}, "shortest_distances_of_other_pairs_Å": {"Sr–Sn": 3.38, "Sr–Sr": 3.86}, "lowest_mixture_of_other_formulas": [{"formula": "SrSnO3", "space_group": "Pnma", "share_of_atoms": 0.588, "formation_energy_eV_per_atom": -2.482, "structure_is_from": "the Materials Project"}, {"formula": "Sr2SnO4", "space_group": "P4_2/ncm", "share_of_atoms": 0.412, "formation_energy_eV_per_atom": -2.642, "structure_is_from": "the Materials Project"}], "energy_above_that_mixture_meV_per_atom": 20}, "structure": {"cell": {"a": 4.063, "c": 28.78}, "sites": [["Sr", "4e", 0, 0, 0.2963], ["Sr", "4e", 0, 0, 0.4304], ["Sn", "2a", 0, 0, 0], ["Sn", "4e", 0, 0, 0.1416], ["O", "4c", 0, 0.5, 0], ["O", "4e", 0, 0, 0.0706], ["O", "4e", 0, 0, 0.2126], ["O", "8g", 0, 0.5, 0.14]], "relaxed_in": "r²SCAN", "before_relaxation": {"source": "a calculated one from the Open Quantum Materials Database", "space_group": "I4/mmm", "cell": {"a": 4.068, "c": 28.805}, "sites": [["Sr", "4e", 0, 0, 0.2961], ["Sr", "4e", 0, 0, 0.4303], ["Sn", "2a", 0, 0, 0], ["Sn", "4e", 0, 0, 0.1422], ["O", "4c", 0, 0.5, 0], ["O", "4e", 0, 0, 0.0708], ["O", "4e", 0, 0, 0.2137], ["O", "8g", 0, 0.5, 0.1403]]}}, "notes_on_the_results": {"notes": ["Through its 9 O, Sr1 shares faces with 5 Sr and 4 Sn, edges with 4 Sr, and corners with 8 Sr and 1 Sn. Through its 12 O, Sr2 shares faces with 6 Sr and 8 Sn, and corners with 12 Sr. Through its 6 O, Sn1 shares faces with 8 Sr, and corners with 6 Sn (Sn–O–Sn 180°). Through its 6 O, Sn2 shares faces with 8 Sr, and corners with 1 Sr and 5 Sn (Sn–O–Sn 177 to 180°).", "The relaxed crystal is itself among the listed phases, one from OQMD.", "No moments survive from a start with parallel spins.", "The band gap is indirect, from the zone-boundary point k = (0.5, 0.5, 0) to Γ. The least direct gap lies at Γ. Here k is in the reciprocal axes of the conventional cell."]}, "run_times": {"relaxation_and_ground_state": ["The learned potential PET-MAD, first guess at the structure, which DFT may not use (17 atoms): 14 s on 4 vCPUs (AMD EPYC).", "r²SCAN single point, 3 runs (17 atoms): from 5 s (25 k-points) to 18 s (243 k-points) on 4 vCPUs (Intel Xeon 6975P-C), summing to 35 s.", "r²SCAN relaxation (17 atoms, 49 k-points, 5 steps): 15 s on 4 vCPUs (Intel Xeon Platinum 8488C).", "r²SCAN single point with band energies, 2 runs (17 atoms, 49 k-points): 7 s (bands at 7 k-points) and 13 s (bands at 34 k-points) on 4 vCPUs.", "r²SCAN+SOC single point with band energies (17 atoms, 25 k-points, bands at 9 k-points): 19 s on 4 vCPUs (Intel Xeon 6975P-C).", "Together these used 6.9 vCPU-minutes."]}}